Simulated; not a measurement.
{"formula": "KLi2TiCl6", "space_group": "P-1", "property": "refractive index and optical absorption", "method": {"name": "r²SCAN+U+rVV10 by independent particles, moved to HSE06's gap, without excitons, local fields, phonons or spin–orbit coupling", "program": "dft", "known_error": "We have no test on magnets, and in our tests on 54 other crystals with direct gaps over 1.2 eV, it missed the refractive index measured below the gap by 3% on average."}, "notes": ["In a magnet one shift for all transitions is crude, and those within an ion's own shell, which colour many such crystals, are missing.", "The onsets share the error of HSE06's gap. In our tests on 44 magnetic insulators of 3d metals, HSE06 missed the measured gap, mostly an edge of absorption, by 0.7 eV on average, and was usually too wide.", "Coordinates of k are in the reciprocal axes of the conventional cell.", "The remaining notes are on the crystal's structure and ground state.", "The crystal's structure is within 0.1 Å of space group R-3.", "In our tests on five chlorides and bromides, the gap in r²SCAN with a U was up to 1.5 eV too narrow.", "r²SCAN+U+rVV10 can choose the wrong magnetic order, or give one to a crystal that really has none.", "A U can give moments to a compound with one d electron that really has none, as it does the metal SrVO₃, and VO₂, whose ions really pair.", "With a U, an order of the d orbitals can distort a crystal far more than it really does."], "caution": "Some of these results are doubtful; see the notes after them.", "structure": {"cell": {"a": 6.247, "b": 6.259, "c": 8.135, "alpha": 67.6, "beta": 67.48, "gamma": 60.48}, "sites": [["K", "1a", 0, 0, 0], ["Li", "2i", 0.1696, 0.17, 0.4863], ["Ti", "1h", 0.5, 0.5, 0.5], ["Cl", "2i", 0.1162, 0.439, 0.6906], ["Cl", "2i", 0.242, 0.8845, 0.3102], ["Cl", "2i", 0.4365, 0.756, 0.6902]], "relaxed_in": "r²SCAN+U+rVV10 (U = 1.4 eV on Ti)", "starting_structure": "a calculated one from the Alexandria database"}, "values": {"refractive_index_at_long_wavelengths": 1.68, "electronic_permittivity": 2.84, "refractive_index_at_589_nm": 1.72, "refractive_index_at_589_nm_by_polarisation": {"at 33° from c": 1.7, "at 61° from b": 1.72, "at 29° from a": 1.73}, "birefringence_at_long_wavelengths": 0.031, "birefringence_at_589_nm": 0.039, "abbe_number": null, "onset_of_direct_absorption_at_1_per_μm_eV": 2.95, "onset_above_band_gap_eV": 0.23, "onset_of_direct_absorption_at_10_per_μm_eV": 5.13, "direct_absorption_at_589_nm_per_μm": 0, "efficiency_of_an_ideal_solar_cell_0.5_μm_thick_by_direct_absorption_percent": 1.5}, "ground_state": {"method": "r²SCAN+U+rVV10", "program": "dft", "energy_above_hull_meV_per_atom": 10, "magnetic_order": "ferromagnetic", "kind_of_order_is_decided_in_this_method": false}, "notes_on_the_results": {"notes": ["Every transition is moved up by 0.99 eV, which makes the least direct gap 2.73 eV, as in HSE06. That is also its band gap, to within 0.02 eV.", "The transition across r²SCAN+U+rVV10's least direct gap, at the zone-boundary point k = (0.5, 0.5, 0.5), is forbidden or nearly so: its Kane energy 2|p|²/m is under 0.01 eV. No transition at that point up to 3.0 eV higher has a mean Kane energy of 1 eV.", "Some polarisation reaches 1 per μm at 2.89 eV, but from 3.04 to 4.03 eV none does, and only at 4.79 eV do they all. The first polarisation lies at 28° from b and the last nearly perpendicular to the ab plane, 88° apart. In between, the strongest absorption falls back to 0.00 per μm, at 3.24 eV.", "Up to 10 eV, the mean ε₂, smoothed by 0.1 eV, has peaks of 1.3 at 5.3 eV, 2.3 at 7.1 eV, 2.0 at 8.1 eV and 1.4 at 8.9 eV.", "The mean index rises by 0.0254 from 656 to 486 nm, for an Abbe number of 28.2, which doesn't count, since the crystal absorbs at or near those wavelengths.", "Sunlight (AM1.5G) offers 3.8 mA/cm² above the band gap of 2.72 eV, of which a film 500 nm thick on a mirror, with no reflection at its front, absorbs 0.7. With only the radiative loss of a perfect absorber with that gap, a film's efficiency would be 1.5%.", "A weaker band lies below the main absorption, and the onset at 1 per μm may be either's.", "The remaining notes are on the crystal's structure and ground state.", "The crystal's relaxation began in space group R-3 with 10 atoms in the primitive cell, and didn't keep that symmetry.", "The magnetic order is undecided, since the lowest states are too close to rank with confidence.", "The gap depends on the order: in r²SCAN+U+rVV10 and on the same k-points, another state, with opposed spins and no net moment, has a gap that is 0.15 eV wider."]}, "run_times": {"this_property": ["HSE06 single point (10 atoms, 32 k-points, spin-polarised): 37 s on 16 vCPUs (Intel Xeon).", "r²SCAN+U+rVV10 single point with independent-particle optics (10 atoms, 180 k-points, 86 bands, k·p interpolation between the k-points, spin-polarised): 65 s on 16 vCPUs (Intel Xeon).", "r²SCAN+U+rVV10 single point with independent-particle optics (10 atoms, 180 k-points, 1 k-point for the optics, 23 empty bands, spin-polarised): 89 s on 16 vCPUs (Intel Xeon).", "Together these used 51 vCPU-minutes."]}}